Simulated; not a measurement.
{"formula": "Ca3Be2(HPO4)2(PO4)2·4H2O", "space_group": "P-1", "property": "orbital make-up of the electronic states", "method": {"name": "r²SCAN, with Löwdin's projections of the states", "program": "our DFT code", "known_error": "In our tests on 61 crystals, our DFT code and VASP agreed within 0.05 eV on a centre and 1 point on a share nine times in ten, but another choice of orbitals often changes a share by 10 to 60% of itself, and typically moves a centre by 0.1 eV, or by 0.3 for an early metal's d and 0.7 for a metal's p."}, "notes": ["Our DFT code projects the states on free atoms' orbitals, made orthogonal by Löwdin's method, and our own script averages over energy, so counts and shares are approximate.", "A shell's centre is the mean energy of the middle 80% of its filled states, over all its element's atoms, and its marks are the means around their 10% and 90% points. Its count includes its share of the bonds, so a formally empty shell has one too.", "What a shell has below the lowest energy that is counted, as in the 2s bands of N, O and F, is left out, so its count can be short.", "Energies are from the valence-band top, and states are counted down to −12 eV. A shell may have gaps between its marks, so its centre is a mean and needn't be a level. Weight in a distant band can pull a mark far out, and the centre too.", "The shares of the highest filled and the lowest empty state are means over any states that are degenerate with them. Those within 0.3 eV can differ, since a flatter band nearby can outweigh that state.", "The empty d shell of Ca is projected on for the shares, and not for the counts.", "The d shell of Ca is wide enough to take in part of the neighbours' states, so its weight in the filled states can be too high.", "The remaining notes are on the crystal's structure and ground state.", "The gap in r²SCAN is typically 20 to 30% too narrow, by our tests."], "caution": "Some of these results are doubtful; see the notes after them.", "values": {"filled_shells": {"H 1s": {"electrons_per_atom": 0.4, "centre_eV": -6.74, "lower_mark_eV": -8.3, "upper_mark_eV": -3.9}, "P 3p": {"electrons_per_atom": 1.1, "centre_eV": -4.95, "lower_mark_eV": -6.9, "upper_mark_eV": -2.7}, "O 2p": {"electrons_per_atom": 5.1, "centre_eV": -2.88, "lower_mark_eV": -6.7, "upper_mark_eV": -0.5}}, "shares_within_0.3_eV_of_the_valence_band_top_percent": {"O 2p": 98, "Ca 3d": 1, "the rest": 1}, "shares_within_0.3_eV_of_the_conduction_band_bottom_percent": {"H 1s": 19, "O 2p": 3, "Ca 3d": 3, "the rest": 75}, "shares_of_the_highest_filled_state_percent": {"O 2p": 98, "Ca 3d": 1, "the rest": 1}, "shares_of_the_lowest_empty_state_percent": {"H 1s": 19, "Ca 3d": 2, "O 2p": 1, "the rest": 77}}, "structure": {"cell": {"a": 7.04, "b": 7.312, "c": 7.671, "alpha": 101.74, "beta": 94.8, "gamma": 96.66}, "sites": [["Ca", "1a", 0, 0, 0], ["Ca", "2i", 0.0237, 0.2901, 0.6087], ["Be", "2i", 0.4843, 0.7344, 0.4192], ["H", "2i", 0.1705, 0.6505, 0.0308], ["H", "2i", 0.2815, 0.8171, 0.1697], ["H", "2i", 0.2723, 0.3595, 0.9534], ["H", "2i", 0.3718, 0.4814, 0.8324], ["H", "2i", 0.5028, 0.8453, 0.8818], ["P", "2i", 0.2691, 0.3565, 0.3016], ["P", "2i", 0.3164, 0.956, 0.6989], ["O", "2i", 0.0715, 0.4148, 0.332], ["O", "2i", 0.1158, 0.0123, 0.7137], ["O", "2i", 0.1497, 0.7578, 0.1244], ["O", "2i", 0.248, 0.4466, 0.8747], ["O", "2i", 0.2676, 0.2164, 0.1215], ["O", "2i", 0.3063, 0.8056, 0.5247], ["O", "2i", 0.3185, 0.2563, 0.4569], ["O", "2i", 0.365, 0.8634, 0.8627], ["O", "2i", 0.4228, 0.5241, 0.302], ["O", "2i", 0.4739, 0.122, 0.7143]], "relaxed_in": "r²SCAN", "starting_structure": "a measured one from the Crystallography Open Database"}, "ground_state": {"method": "r²SCAN", "program": "our DFT code", "energy_above_hull_meV_per_atom": 0, "magnetic_order": "none"}, "notes_on_the_results": {"notes": ["The rest of the states lies in shells that aren't named, such as most elements' outer s, or in no orbital, as between the atoms. At the conduction-band bottom it is so large that the named shells are a poor description. Most metals' empty p shells aren't projected on, so their neighbours' counts and shares take in part of that weight."]}, "run_times": {"this_property": ["Our DFT code, r²SCAN single point with density of states, 2 runs (39 atoms, 4×4×4 k-mesh, 8×8×8 k-mesh for the density of states): 84 s to 2.2 min each on 16 vCPUs (AMD EPYC).", "Of these, the runs added for the analysis of the shells (methods run: r²SCAN) used 35 vCPU-minutes.", "Of these, the runs added for the analysis of the band edges (methods run: r²SCAN) used 22 vCPU-minutes.", "A calculation may also rest on runs that weren't added for it."]}}